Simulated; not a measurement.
{"formula": "CuAuNb2S4", "space_group": "P-3m1", "property": "relaxed structure and formation energy", "method": {"name": "r²SCAN", "program": "dft", "known_error": "On compounds other than oxides and halides in our tests, it missed measured formation enthalpies by 0.06 eV per atom and volumes by 1.6% on average. Its competing phases and elements may have used any of our builds. Put on one zero, their energies agreed within 0.13 meV per atom in nine of ten, but about one magnetic run in fifty ended in another state."}, "notes": ["A learned potential took the relaxation's first steps, and DFT finished it. No distortion of lower symmetry was looked for, except any that an order of spins or orbitals brings, so the crystal may be unstable against one.", "The hull is built from a list of measured and predicted phases of these elements, in the same method. Most of those were relaxed by a learned potential and then loosely by DFT, which in a few left the potential's cell as it was.", "In our tests the cohesive energies of 22 transition metals missed by 0.4 eV per atom on average, and a compound carries its elements' errors in proportion.", "A label such as S1 counts that element's sites, in the structure's order.", "The formation energy is relative to fcc Cu, fcc Au, bcc Nb and orthorhombic S₈.", "Our list of phases has no other structure of this formula, so none was compared.", "r²SCAN puts Cu's and Ag's filled d levels too high, so such a compound's gap is typically 0.6 to 1.1 eV too narrow, and can close.", "With spin–orbit coupling a gap in r²SCAN is usually too narrow, so it needn't be nearer the real one than the gap without."], "caution": "Some of these results are doubtful; see the notes after them.", "values": {"formation_energy_eV_per_atom": -0.937, "energy_above_hull_meV_per_atom": 56, "cohesive_energy_eV_per_atom": 4.94, "band_gap_eV": 0.1, "gap_is_direct": false, "least_direct_gap_eV": 0.86, "density_g_per_cm3": 6.49, "volume_Å3_per_atom": 18.37, "magnetic_order": "none", "formation_energy_with_spin_orbit_eV_per_atom": -0.933, "band_gap_with_spin_orbit_eV": 0.0, "states_at_fermi_level_with_spin_orbit_per_eV_per_atom": 0.01, "dimensions_of_bonding": 3, "is_polar": false, "nearest_neighbours_Å": {"Cu–S": 2.14, "Au–S": 2.32, "Nb–S": 2.47}, "neighbours": {"Cu": "2 S at 2.14 Å (180° apart)", "Au": "2 S at 2.32 Å (180° apart)", "Nb": "6 S (3 at 2.47 and 3 at 2.48 Å) and 6 Nb at 3.35 Å [NbS₆ trigonal prism]", "S1": "1 Cu at 2.14 Å and 3 Nb at 2.48 Å", "S2": "1 Au at 2.32 Å and 3 Nb at 2.47 Å"}, "shortest_distances_of_other_pairs_Å": {"Cu–Cu": 3.35, "Au–Au": 3.35}, "lowest_mixture_of_other_formulas": [{"formula": "Cu2Nb3S6", "space_group": "Cmc2_1", "share_of_atoms": 0.688, "formation_energy_eV_per_atom": -1.097, "structure_is_from": "our own calculations"}, {"formula": "AuNbS2", "space_group": "P6_3/mmc", "share_of_atoms": 0.25, "formation_energy_eV_per_atom": -0.955, "structure_is_by_analogy": true}, {"formula": "Au", "share_of_atoms": 0.062}], "energy_above_that_mixture_meV_per_atom": 56}, "structure": {"cell": {"a": 3.353, "c": 15.095}, "sites": [["Cu", "1a", 0, 0, 0], ["Au", "1b", 0, 0, 0.5], ["Nb", "2d", "1/3", "2/3", 0.2445], ["S", "2c", 0, 0, 0.1418], ["S", "2c", 0, 0, 0.3463]], "relaxed_in": "r²SCAN", "before_relaxation": {"source": "a calculated one from the Open Quantum Materials Database", "space_group": "P-3m1", "cell": {"a": 3.352, "c": 15.247}, "sites": [["Cu", "1a", 0, 0, 0], ["Au", "1b", 0, 0, 0.5], ["Nb", "2d", "1/3", "2/3", 0.2445], ["S", "2c", 0, 0, 0.1418], ["S", "2c", 0, 0, 0.3461]]}}, "notes_on_the_results": {"notes": ["The values with spin–orbit coupling rest on a further run, with no atom moved. All the others leave it out. The states at the Fermi level that it has with the coupling are averaged over about 0.1 eV, and the mesh of k-points doesn't resolve so few.", "With a gap as narrow as this crystal's, r²SCAN can put the wrong valley lowest, as it does in Ge.", "Through its 6 S, Nb shares edges with 6 Nb. That count leaves out Cu and Au.", "No moments survive from a start with parallel spins.", "The band gap is indirect, from H to a point near k = (0.18, 0.18, 0). The least direct gap lies at a point near k = (0.18, 0.18, 0). Here k is in the reciprocal axes of the conventional cell.", "With spin–orbit coupling any gap is at most 0.05 eV."]}, "run_times": {"relaxation_and_ground_state": ["The learned potential PET-MAD, first guess at the structure, which DFT may not use (8 atoms): 12 s on 4 vCPUs (Intel Xeon).", "r²SCAN single point, 5 runs (8 atoms): from 7 s (144 k-points, light settings) to 11 s (288 k-points) on 4 vCPUs (AMD EPYC), summing to 44 s.", "r²SCAN relaxation (8 atoms, 162 k-points, 4 steps): 13 s on 4 vCPUs (AMD EPYC).", "r²SCAN single point with band energies, 3 runs (8 atoms, 162 k-points): from 8 s (bands at 19 k-points) to 17 s (bands at 117 k-points) on 4 vCPUs (AMD EPYC), summing to 33 s.", "r²SCAN+SOC single point with band energies (8 atoms, 144 k-points, bands at 11 k-points): 8 s on 16 vCPUs (AMD EPYC).", "r²SCAN+SOC single point with density of states (8 atoms, 162 k-points, 1,296-point k-mesh for the density of states): 29 s on 16 vCPUs (AMD EPYC).", "Together these used 17 vCPU-minutes."]}}